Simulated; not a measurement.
{"formula": "LiPuRuRh", "space_group": "F-43m", "property": "relaxed structure and formation energy", "method": {"name": "r²SCAN", "program": "dft", "known_error": "On compounds of Pa to Cm in our tests, with or without rVV10, it missed over 50 measured formation enthalpies by 0.07 to 0.08 eV per atom and 147 volumes by 2.2% on average."}, "notes": ["A learned potential took the relaxation's first steps, and DFT finished it. No distortion of lower symmetry was looked for, except any that an order of spins or orbitals brings, so the crystal may be unstable against one.", "The values with spin–orbit coupling rest on a further run, with no atom moved and the spins started along c. All the others leave it out. With Pa to Cm we haven't tested the coupling's effect on the formation energy against measurement, and it can differ much between functionals and between programs.", "The hull is built from a list of measured and predicted phases of these elements, in the same method. Most of those were relaxed by a learned potential and then loosely by DFT, which in a few left the potential's cell as it was.", "In our tests the cohesive energies of 22 transition metals missed by 0.4 eV per atom on average, and a compound carries its elements' errors in proportion.", "In our tests the cohesive energies of Th to Cm missed by up to 1 eV per atom.", "The density takes Pu's mass number as 244.", "The states at the Fermi level are averaged over about 0.1 eV.", "Our list of phases has no other structure of this formula, so none was compared.", "A partly filled 5f shell has several states in r²SCAN, and a calculation can end in one that is up to 0.1 eV per atom above the lowest, with another gap and another ranking of the magnetic orders. In our tests, r²SCAN's volumes for metals with moments on plutonium ran from 6% too small to 10% too large.", "The moments on plutonium are the spins alone, without the orbital moment, which opposes the spin and is usually as large or larger. The real moments on plutonium, and their order, may be quite different, and in many such metals they vanish. With five 5f electrons plutonium's real moment is about 1 μB at most, and with six it is zero, so a larger spin here doesn't mean a larger real moment.", "Plutonium has no stable isotope, so this crystal is radioactive.", "DFT can miss strong correlation in the 5f bands of plutonium, so the real states at the Fermi level may be quite different.", "The magnetic orders were compared without spin–orbit coupling, which is strong on Ru, and can change which is lowest.", "r²SCAN can give a metal moments that are too large, or that the real one lacks, and can choose the wrong order."], "caution": "Some of these results are doubtful; see the notes after them.", "structure": {"cell": {"a": 6.308}, "sites": [["Li", "4a", 0, 0, 0], ["Pu", "4b", 0.5, 0.5, 0.5], ["Ru", "4c", 0.25, 0.25, 0.25], ["Rh", "4d", 0.75, 0.75, 0.75]], "relaxed_in": "r²SCAN", "before_relaxation": {"source": "a calculated one from the Open Quantum Materials Database", "space_group": "F-43m", "cell": {"a": 6.287}, "sites": [["Li", "4a", 0, 0, 0], ["Pu", "4b", 0.5, 0.5, 0.5], ["Ru", "4c", 0.25, 0.25, 0.25], ["Rh", "4d", 0.75, 0.75, 0.75]]}}, "values": {"formation_energy_eV_per_atom": -0.281, "energy_above_hull_meV_per_atom": 52, "cohesive_energy_eV_per_atom": 4.42, "band_gap_eV": 0.0, "states_at_fermi_level_per_eV_per_atom": 0.86, "unenhanced_sommerfeld_coefficient_mJ_per_K2_per_mol_of_atoms": 2.04, "density_g_per_cm3": 12.04, "volume_Å3_per_atom": 15.69, "magnetic_order": "ferrimagnetic", "kind_of_order_is_decided_in_this_method": true, "net_moment_μB_per_formula_unit": 3.99, "formation_energy_with_spin_orbit_eV_per_atom": -0.328, "band_gap_with_spin_orbit_eV": 0.0, "states_at_fermi_level_with_spin_orbit_per_eV_per_atom": 1.15, "dimensions_of_bonding": 3, "is_polar": false, "nearest_neighbours_Å": {"Li–Rh": 2.73, "Li–Ru": 2.73, "Pu–Ru": 2.73}, "neighbours": {"Li": "4 Ru at 2.73 Å, 4 Rh at 2.73 Å and 6 Pu at 3.15 Å", "Pu": "4 Ru at 2.73 Å, 4 Rh at 2.73 Å and 6 Li at 3.15 Å", "Ru": "4 Pu at 2.73 Å, 4 Li at 2.73 Å and 6 Rh at 3.15 Å", "Rh": "4 Li at 2.73 Å, 4 Pu at 2.73 Å and 6 Ru at 3.15 Å"}, "lowest_mixture_of_other_formulas": [{"formula": "Li3Pu2Rh4", "space_group": "P-3m1", "share_of_atoms": 0.562, "formation_energy_eV_per_atom": -0.447, "structure_is_from": "Alexandria"}, {"formula": "PuRu2", "space_group": "P6_3/mmc", "share_of_atoms": 0.375, "formation_energy_eV_per_atom": -0.218, "structure_is_by_analogy": true}, {"formula": "Li", "share_of_atoms": 0.062}], "energy_above_that_mixture_meV_per_atom": 52}, "notes_on_the_results": {"notes": ["The formation energy is relative to bcc Li, distorted δ-Pu (not its usual form, antiferromagnetic in r²SCAN, unlike the real metal), hcp Ru and fcc Rh.", "The PuRu₂ in the mixture lies 15 meV per atom below a measured form, which is in space group Fd-3m (COD 1522327).", "Spin–orbit coupling's change in the states at the Fermi level is so large that it may come from a sharp peak in the density of states, and is then unreliable."]}, "run_times": {"relaxation_and_ground_state": ["The learned potential PET-OMat, first guess at the structure, which DFT may not use (4 atoms): 6 s on 4 vCPUs (AMD EPYC).", "r²SCAN single point, 7 runs (spin-polarised): from 9 s (4 atoms, 8×8×8 k-mesh, light settings) to 3.0 min (16 atoms, 128 k-points, light settings) on 4 vCPUs (Intel Xeon), summing to 5.7 min.", "r²SCAN single point (8 atoms, 864 k-points, spin-polarised): 18 s on 16 vCPUs (AMD EPYC).", "r²SCAN relaxation (4 atoms, 9×9×9 k-mesh, spin-polarised, 4 steps): 43 s on 4 vCPUs (Intel Xeon).", "r²SCAN relaxation, 2 runs (spin-polarised): 36 s (8 atoms, 338 k-points, 8 steps) and 61 s (4 atoms, 15×15×15 k-mesh, 4 steps) on 16 vCPUs.", "r²SCAN single point with band energies, 3 runs (4 atoms, 15×15×15 k-mesh, spin-polarised): from 50 s (bands at 11 k-points) to 1.7 min (bands at 20 k-points) on 4 vCPUs (Intel Xeon), summing to 4.0 min.", "r²SCAN single point with density of states (4 atoms, 13×13×13 k-mesh, spin-polarised): 41 s on 4 vCPUs (Intel Xeon).", "r²SCAN+SOC single point with density of states (4 atoms, 13×13×13 k-mesh): 3.9 min on 16 vCPUs (Intel Xeon).", "Together these used 2.3 vCPU-hours."]}}